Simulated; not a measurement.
{"formula": "Sr3Ga2O5Cl2", "space_group": "P2_12_12_1", "property": "spin–orbit splittings at the band edges", "method": {"name": "r²SCAN with spin–orbit coupling", "program": "dft", "known_error": "In our tests on 11 semiconductors with no atom heavier than tellurium, r²SCAN's split-off energies were typically 5% under the measured ones (in Carrier and Wei, arXiv:cond-mat/0403409), while its gaps are usually too narrow, and its spin splittings have had only one test against measurement (Sakano et al., arXiv:1205.3005)."}, "notes": ["The bands, and so the gap, were made self-consistent with spin–orbit coupling, with no atom moved.", "The remaining notes are on the crystal's structure and ground state.", "A measured crystal that otherwise matches it is reported with a distortion to a lower symmetry, which the calculated one lacks.", "The gap in r²SCAN is typically 20 to 30% too narrow, by our tests."], "structure": {"cell": {"a": 9.559, "b": 9.566, "c": 9.585}, "sites": [["Sr", "4a", 0.0007, 0.2253, 0.416], ["Sr", "4a", 0.0827, 0.9583, 0.7445], ["Sr", "4a", 0.2261, 0.5846, 0.4866], ["Ga", "4a", 0.095, 0.8931, 0.4049], ["Ga", "4a", 0.103, 0.0901, 0.1044], ["O", "4a", 0.011, 0.9687, 0.9923], ["O", "4a", 0.0311, 0.4871, 0.9894], ["O", "4a", 0.0316, 0.7218, 0.3417], ["O", "4a", 0.1587, 0.0221, 0.2775], ["O", "4a", 0.2346, 0.8403, 0.5294], ["Cl", "4a", 0.1731, 0.2668, 0.6844], ["Cl", "4a", 0.2139, 0.6577, 0.7979]], "relaxed_in": "r²SCAN", "starting_structure": "a measured one from the Crystallography Open Database"}, "values": {"r²SCAN_gap_without_the_coupling_eV": 4.29, "r²SCAN_gap_with_the_coupling_eV": 4.29, "valence_top_at": "Γ", "conduction_bottom_at": "Γ", "valence_spin_splitting_meV": 0, "valence_spin_splitting_coefficient_α_eV_Å": "under 0.05", "conduction_spin_splitting_meV": 0, "conduction_spin_splitting_coefficient_α_eV_Å": "under 0.05"}, "ground_state": {"method": "r²SCAN", "program": "dft", "energy_above_hull_meV_per_atom": 0, "magnetic_order": "none"}, "notes_on_the_results": {"notes": ["Without the coupling, neither edge is a threefold level that lies clear of the other bands, so no split-off energy is given.", "Spins at the valence edge: the band's two branches lie within 1 meV of each other. Near Γ they have no splitting that is linear in k, or one with a coefficient under 0.05 eV Å. The fit gives about 0.039, which is too small to be resolved here.", "Spins at the conduction edge: the band's two branches lie within 1 meV of each other. Near Γ they have no splitting that is linear in k, or one with a coefficient under 0.05 eV Å.", "The remaining notes are on the crystal's structure and ground state.", "The crystal's relaxation began in space group P2_1 with 48 atoms in the primitive cell, and ended within 0.03 Å of the higher symmetry of space group P2_12_12_1."]}, "run_times": {"this_property": ["r²SCAN+SOC single point with band energies (48 atoms, 16 k-points, with a search for the band edges over many further k-points): 8.3 min on 16 vCPUs (AMD EPYC)."]}}